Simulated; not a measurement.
{"formula": "VHBrCl6", "space_group": "P1", "property": "effective masses", "method": {"name": "r²SCAN+rVV10 without spin–orbit coupling or phonons, as the bare bands' conductivity masses, averaged over each edge's carriers at 300 K", "program": "The DFT code and BoltzTraP2 26.3.1"}, "notes": ["A carrier's mass is the harmonic mean over directions.", "The distance to the next band is the least at one k-point, among the states within 0.1 eV of the edge.", "The moments are held in their order, which a real crystal may have lost at 300 K. Another order, even of nearly the same energy, can halve or double a heavy mass.", "Values are capped at 50 mₑ. A heavier mass is only rough, and the interpolation's noise can make it far too light.", "The remaining notes are on the crystal's structure and ground state.", "Without a U, the gap in r²SCAN+rVV10 of a compound with moments on an open d shell can be several times too narrow.", "r²SCAN+rVV10 can choose the wrong magnetic order, or give one to a crystal that really has none."], "caution": "Some of these results are doubtful; see the notes after them.", "structure": {"cell": {"a": 5.913, "b": 6.809, "c": 7.679, "alpha": 119.48, "beta": 101.05, "gamma": 109.42}, "sites": [["V", "1a", 0, 0, 0], ["H", "1a", 0.334, 0.559, 0.7246], ["Br", "1a", 0.0736, 0.7643, 0.3972], ["Cl", "1a", 0.0556, 0.7165, 0.6929], ["Cl", "1a", 0.1346, 0.7662, 0.1046], ["Cl", "1a", 0.3723, 0.3403, 0.172], ["Cl", "1a", 0.4989, 0.4781, 0.7502], ["Cl", "1a", 0.7558, 0.0491, 0.7881], ["Cl", "1a", 0.8236, 0.0904, 0.2349]], "relaxed_in": "r²SCAN+rVV10", "starting_structure": "a calculated one from the Alexandria database"}, "values": {"electron_mass_mₑ": 13, "electron_masses_by_direction_mₑ": {"at 6° from c": 5.6, "at 11° from a": 24, "at 9° from the normal to the ac plane": "over 50"}, "electron_density_of_states_mass_mₑ": 13, "effective_density_of_conduction_states_at_300_K_per_cm3": 1.2e+21, "distance_to_the_next_conduction_band_of_its_spin_eV": 0.0, "hole_mass_mₑ": 3.3, "hole_masses_by_direction_mₑ": {"along c": 1.1, "at 15° from a": 35, "at 10° from the normal to the ac plane": "over 50"}, "hole_density_of_states_mass_mₑ": 7.4, "effective_density_of_valence_states_at_300_K_per_cm3": 5.1e+20, "distance_to_the_next_valence_band_of_its_spin_eV": 0.85}, "ground_state": {"method": "r²SCAN+rVV10", "program": "dft", "energy_above_hull_meV_per_atom": 54, "magnetic_order": "antiferromagnetic"}, "notes_on_the_results": {"notes": ["Electrons: 5.60 mₑ at 6° from c, 23.8 at 11° from a and 51 at 9° from the normal to the ac plane, with a harmonic mean of 12.5. Their density-of-states mass, with all bands and valleys, is 13.1 mₑ. At the edge's own wavevector, the next band of its spin lies 0.10 eV higher. Among the states within 0.1 eV of the edge, that vertical distance falls to zero.", "Holes: 1.15 mₑ along c, 35.0 at 15° from a and 100 at 10° from the normal to the ac plane, with a harmonic mean of 3.30. Their density-of-states mass, with all bands and valleys, is 7.41 mₑ. At the edge's own wavevector, the next band of its spin lies 0.98 eV lower. Among the states within 0.1 eV of the edge, that vertical distance falls to about 0.85 eV.", "The gap of these bands, 0.71 eV, is well under HSE06's, 2.30, but HSE06 can overstate the gaps of such compounds, so either may be the nearer.", "The magnetic cell is twice as large as the crystal's primitive cell. That folds the bands, so the next band can be the same one, brought from another wavevector."], "on_the_method": {"known_error": "We have no test on magnets or on bands as narrow as its electrons' and holes', whose masses depend strongly on the functional, and whose real carriers often hop as small polarons."}}, "run_times": {"this_property": ["r²SCAN+rVV10 single point with band energies, 6 runs (18 atoms, 105 k-points, spin-polarised): from 27 s (bands at 64 k-points) to 2.3 min (bands at 310 k-points) on 16 vCPUs, summing to 9.2 min.", "BoltzTraP2, band interpolation and Boltzmann transport (18 atoms, 8 bands, 602 irreducible k-points): 8 s on 4 vCPUs (AMD EPYC).", "Together these used 2.5 vCPU-hours."]}}